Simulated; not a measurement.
{"formula": "Nd2Ni2In", "space_group": "P4/mbm", "property": "Bader charges", "method": {"name": "r²SCAN, with Bader's analysis of the density", "program": "our DFT code", "known_error": "In our tests on ten compounds of lanthanides with 4f in the core, our DFT code's charge on the lanthanide was 0.03 to 0.08 e higher than VASP's, and no other element's differed by more."}, "notes": ["A Bader charge is not an oxidation state: in a salt it's usually smaller, and in an alloy it also counts how the atoms share the space.", "Our own script averages the atoms' charges, and gives any maximum of the density on a bond between two like atoms of a non-metal or metalloid to those atoms.", "Electrons between the atoms, as in an electride, count as an atom's unless the density has a maximum there.", "The remaining notes are on the crystal's structure and ground state.", "A real form can lie above another if it is made at high pressure or temperature. DFT can also misrank two forms, as r²SCAN puts rutile above anatase, and hcp Co above bcc.", "Nd is calculated as trivalent, with its 4f electrons held in the core, so their moment and levels are left out. Its PAW file is pslibrary's, regenerated with an added f projector that was set by agreement with VASP."], "values": {"mean_charges_e": {"Nd": 1.31, "Ni": -0.98, "In": -0.66}, "mean_basin_volumes_Å3": {"Nd": 20.4, "Ni": 19.5, "In": 27.7}}, "structure": {"cell": {"a": 7.507, "c": 3.815}, "sites": [["Nd", "4g", 0.1785, 0.6785, 0], ["Ni", "4h", 0.3844, 0.8844, 0.5], ["In", "2b", 0, 0, 0.5]], "relaxed_in": "r²SCAN", "starting_structure": "a calculated one from the Materials Project"}, "ground_state": {"method": "r²SCAN", "program": "our DFT code", "energy_above_hull_meV_per_atom": 25, "magnetic_order_without_4f_moments": "none"}, "notes_on_the_results": {"notes": ["The remaining notes are on the crystal's structure and ground state.", "The crystal's relaxation began in space group Pbam with 10 atoms in the primitive cell, and ended within 0.03 Å of the higher symmetry of space group P4/mbm.", "The crystal lies 25 meV per atom above another structure of this formula, one built by analogy with a form of Sm₂Ni₂In, in space group Cmmm."]}, "run_times": {"this_property": ["Our DFT code, r²SCAN single point with Bader charges (10 atoms, 400 k-points): 47 s on 4 vCPUs (AMD EPYC)."]}}